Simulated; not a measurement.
{"formula": "Cs2LiTlBr6", "space_group": "Fm-3m", "property": "relaxed structure and formation energy", "method": {"name": "r²SCAN+rVV10", "program": "dft"}, "notes": ["A learned potential took the relaxation's first steps, and DFT finished it. No distortion of lower symmetry was looked for, except any that an order of spins or orbitals brings, so the crystal may be unstable against one.", "The values with spin–orbit coupling rest on a further run, with no atom moved. All the others leave it out.", "The hull is built from a list of measured and predicted phases of these elements, in the same method. Most of those were relaxed by a learned potential and then loosely by DFT, which in a few left the potential's cell as it was.", "Without spin–orbit coupling, which lowers free atoms of Tl, Pb, Bi and Po, the cohesive energy is too high.", "The formation energy is relative to bcc Cs, bcc Li, hcp Tl and solid Br₂.", "Our list of phases has no other structure of this formula, so none was compared.", "The relaxed crystal is itself among the listed phases, one from the Materials Project."], "caution": "Some of these results are doubtful; see the notes after them.", "values": {"formation_energy_eV_per_atom": -1.453, "energy_above_hull_meV_per_atom": 5, "cohesive_energy_eV_per_atom": 2.9, "band_gap_eV": 0.98, "gap_is_direct": true, "least_direct_gap_eV": 0.98, "density_g_per_cm3": 4.89, "volume_Å3_per_atom": 32.49, "magnetic_order": "none", "formation_energy_with_spin_orbit_eV_per_atom": -1.444, "band_gap_with_spin_orbit_eV": 0.9, "least_direct_gap_with_spin_orbit_eV": 0.9, "dimensions_of_bonding": 3, "is_polar": false, "nearest_neighbours_Å": {"Li–Br": 2.71, "Tl–Br": 2.75, "Cs–Br": 3.86}, "neighbours": {"Cs": "12 Br at 3.86 Å [CsBr₁₂ cuboctahedron]", "Li": "6 Br at 2.71 Å [LiBr₆ octahedron]", "Tl": "6 Br at 2.75 Å [TlBr₆ octahedron]", "Br": "1 Li at 2.71 Å, 1 Tl at 2.75 Å and 4 Cs at 3.86 Å"}, "lowest_mixture_of_other_formulas": [{"formula": "Cs11Tl6Br29", "space_group": "C2", "share_of_atoms": 0.767, "formation_energy_eV_per_atom": -1.36, "structure_is_by_analogy": true}, {"formula": "LiBr", "space_group": "Fm-3m", "share_of_atoms": 0.178, "formation_energy_eV_per_atom": -1.736, "structure_is_from": "the Materials Project"}, {"formula": "Cs3Li2Br5", "space_group": "Imm2", "share_of_atoms": 0.056, "formation_energy_eV_per_atom": -1.931, "structure_is_from": "the Materials Project"}], "energy_above_that_mixture_meV_per_atom": 5}, "structure": {"cell": {"a": 10.913}, "sites": [["Cs", "8c", 0.25, 0.25, 0.25], ["Li", "4a", 0, 0, 0], ["Tl", "4b", 0.5, 0.5, 0.5], ["Br", "24e", 0.2483, 0, 0]], "relaxed_in": "r²SCAN+rVV10", "before_relaxation": {"source": "a calculated one from the Materials Project", "space_group": "Fm-3m", "cell": {"a": 11.21}, "sites": [["Cs", "8c", 0.25, 0.25, 0.25], ["Li", "4a", 0, 0, 0], ["Tl", "4b", 0.5, 0.5, 0.5], ["Br", "24e", 0.2498, 0, 0]]}}, "notes_on_the_results": {"notes": ["Through its 6 Br, Li shares corners with 6 Tl. Through its 6 Br, Tl shares corners with 6 Li. That count leaves out Cs.", "No moments survive from a start with parallel spins.", "The band gap is direct, at Γ.", "At its size, the gap in r²SCAN+rVV10 is typically 20 to 40% too narrow, by our tests, and can be under half the real one."], "on_the_method": {"known_error": "On compounds with a large volume per atom in our tests, it missed measured formation enthalpies by 0.06 eV per atom and volumes by 1.7% on average. Its competing phases and elements may have used any of our builds. Put on one zero, their energies agreed within 0.13 meV per atom in nine of ten, but about one magnetic run in fifty ended in another state."}}, "run_times": {"relaxation_and_ground_state": ["The learned potential PET-MAD, first guess at the structure, which DFT may not use (10 atoms): 9 s on 4 vCPUs (Intel Xeon).", "r²SCAN+rVV10 single point, 3 runs (10 atoms): from 8 s (5×5×5 k-mesh) to 10 s (3×3×3 k-mesh, spin-polarised) on 4 vCPUs (Intel Xeon), summing to 26 s.", "r²SCAN+rVV10 relaxation (10 atoms, 4×4×4 k-mesh, 5 steps): 16 s on 4 vCPUs (Intel Xeon).", "r²SCAN+rVV10 single point with band energies, 2 runs (10 atoms, 4×4×4 k-mesh): 9 s (bands at 2 k-points) and 14 s (bands at 32 k-points) on 4 vCPUs (Intel Xeon).", "r²SCAN+rVV10+SOC single point with band energies (10 atoms, 4×4×4 k-mesh, bands at 6 k-points): 3 s on 16 vCPUs (AMD EPYC).", "Together these used 5.7 vCPU-minutes."]}}